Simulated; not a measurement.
{"step": "CH2CH(CH2)N* → CH2CHCH2* + N*", "face": "NiAl(100)", "about": "Part of a network of reactions for the thermal atomic layer deposition of NiAl on itself. The slab was cut from the crystal at rev-vdW-DF2's lattice (a = 2.881 Å), and is 8.6 Å thick, with its lowest 57% of atoms held and Al outermost. In rev-vdW-DF2 its surface energy is 26% above that of the lowest face that was tried, (110), at chemical potentials midway between those of the film's equilibria with its two neighbouring solids. In rev-vdW-DF2's tests of this slab with Cl, CO and an adatom, a finer k-mesh than the energies' moved an energy of adsorption by up to 0.02 eV (1.4%), a wider cell (where the site was the same) by 0.007 eV (0.4%), and more held layers by 0.03 eV (1.9%), where the percentages are of those energies' mean size.", "method": "Plane-wave PAW DFT in our DFT code. rev-vdW-DF2 made the structures and vibrations, from starts that learned potentials proposed, and r²SCAN+rVV10, optB88-vdW and RPBE are single points on those structures. optB88-vdW is close kin to rev-vdW-DF2, so their agreement shows little, and RPBE has no dispersion, so it binds large fragments too weakly. A star marks what is adsorbed. Each fragment is alone in its cell on a clean face, where a film that grows is crowded and rough. Energies are electronic, with no zero-point energy unless they say so. The slab is Al48Ni36, with its lowest 48 atoms held, in a cell of 1.00 nm² by 25 Å, with a dipole correction. Its k-mesh is 2×2 shifted for structures and 3×3 shifted for energies, which are extrapolated from a Gaussian smearing of 0.2 eV. Each energy had a search for lower electronic states. rev-vdW-DF2's also tested for a magnet, and the other methods have spin only where it found one. Wavenumbers are with the slab held still, so by the reduced mass the stretch of a bond to one of its atoms is too low, by up to about half where that atom is much the lighter. Reactants and products are each at their lowest found, and apart, from runs that aren't among those timed here. Atoms count as bonded within 1.22 times the sum of their covalent radii plus 0.1 Å, and hollows of different stacking aren't told apart.", "search": "The learned potential PET-MAD began 18 scans and 40 guesses with the bonds half made, and refined the lowest, which it also tried at 24 other places. Another learned potential climbed from 32 copies of the lowest tops. DFT tried 1 of the lowest paths, and a lower one may exist. Moves between sites and conformers are taken to be faster than the step. One calculator jumped between all these structures, which is the likely cause of any warning on its trajectory's energy.", "known_errors": ["Against 15 barriers of small molecules on Ru, Rh, Ir and NiAl, derived from measurements (three are those of functionals that match molecular beams, one of them RPBE), the mean absolute error was 0.41 eV (46% of the mean size) in rev-vdW-DF2, 0.50 (55%) in r²SCAN+rVV10, 0.35 (39%) in optB88-vdW and 0.16 (18%) in RPBE. On average rev-vdW-DF2 put the 7 from the gas 0.56 eV (77%) too low, the 5 splittings on the surface 0.29 eV (31%) too low and the 3 recombinations 0.28 eV (22%) too high. In rev-vdW-DF2, 29 differences between them of over 0.2 eV (0.87 on average) were 58% off, and 86% had the right sign. So rev-vdW-DF2 missed our pass mark (0.2 eV and 25%, with differences under 50% off and 85% right in sign). RPBE met it. Trends between faces are barely tested. No measured case had a halogen, a precursor or a large ligand, or was on Mo or a silicide.", "A random 162 steps were searched again on PET-MAD alone, about three times as hard and from another seed. In rev-vdW-DF2 its top was over 0.1 eV lower (about 14% of a typical barrier) in 24, and that much higher in 11. Only 10 of the lower ones were converged saddles that lead to the products, and those were at most 0.5 eV lower.", "As a test of the program alone, VASP made r²SCAN+rVV10 single points on the same structures for 1099 steps of smaller fragments without spin. Its barriers differed from our DFT code's by a mean 0.004 eV (0.6% of their mean size), and by at most 0.03."], "outcome": "The top is a saddle that was converged on DFT's forces, with a negative curvature along its mode. DFT relaxations from its two sides gave the structures before and after it. Those could stop at 0.05 eV/Å, so either may be a shelf and no true minimum.", "top_above_the_reactants_eV": {"rev-vdW-DF2": 1.1, "r²SCAN+rVV10": 1.12, "optB88-vdW": 1.08, "RPBE": 1.1, "range": "0.04 eV, 4% of their mean size (0.04 eV without RPBE)"}, "reaction_energy_eV": {"rev-vdW-DF2": -0.28, "r²SCAN+rVV10": -0.32, "optB88-vdW": -0.32, "RPBE": -0.28, "range": "0.04 eV, 13% of their mean size (0.04 eV without RPBE)", "signs": "agree"}, "rates": {"about": "By transition-state theory, at kT/h over the highest in free energy of the top and the two sides, with no tunnelling, diffusion or count of equivalent paths. Where two fragments meet, a constant is per site, and is to be multiplied by both coverages. The adsorbate's atoms vibrate harmonically on a rigid slab, with imaginary modes and those under 50 cm⁻¹ raised to that, which understates the entropy of what is loosely bound.", "°C": [200, 300, 400], "forward": {"rev-vdW-DF2_zero_point_change_to_the_top_eV": -0.06, "rev-vdW-DF2_prefactor_over_the_top_at_300_°C_per_s": "1.8e+13", "log10_rate_constant_per_s": {"rev-vdW-DF2": [2.0, 4.1, 5.5], "r²SCAN+rVV10": [1.8, 3.9, 5.3], "optB88-vdW": [2.2, 4.2, 5.6], "RPBE": [2.0, 4.1, 5.5], "range": [0.4, 0.3, 0.3], "range_without_RPBE": [0.4, 0.3, 0.3]}}, "backward": {"rev-vdW-DF2_zero_point_change_to_the_top_eV": 0.04, "rev-vdW-DF2_prefactor_over_the_top_at_300_°C_per_s": "5.7e+12", "log10_rate_constant_per_s": {"rev-vdW-DF2": [-2.4, 0.3, 2.1], "r²SCAN+rVV10": [-3.1, -0.3, 1.6], "optB88-vdW": [-2.6, 0.1, 2.0], "RPBE": [-2.4, 0.3, 2.1], "range": [0.7, 0.6, 0.5], "range_without_RPBE": [0.7, 0.6, 0.5]}}}, "in_rev-vdW-DF2": {"apart": {"CH2CH(CH2)N*": "C to 1 Al (×2); N to 2 Al", "CH2CHCH2*": "C to 1 Al (×3)", "N*": "N to 4 Al and 1 Ni"}, "along_the_path": {"before": {"eV_against_the_top_on_the_structures_mesh": -1.07, "parting_C4–N9_Å": 1.48, "bonded": "C to 1 Al (×2); N to 2 Al"}, "top": {"eV_against_the_top_on_the_structures_mesh": 0.0, "parting_C4–N9_Å": 2.24, "bonded": "C to 1 Al (×2); N to 2 Al and 1 Ni"}, "after": {"eV_against_the_top_on_the_structures_mesh": -0.37, "parting_C4–N9_Å": 2.71, "bonded": "C to 1 Al (×2); N to 4 Al and 1 Ni"}}, "at_the_top": {"bonds_to_the_slab_Å": {"C1–Al(s)": [2.07], "C6–Al(s)": [2.07], "N9–Al(s)": [1.85, 1.85], "N9–Ni(s)": [2.14]}, "own_bonds_Å": {"C1–H2": 1.1, "C1–H3": 1.1, "C1–C4": 1.44, "C4–H5": 1.09, "C4–C6": 1.44, "C6–H7": 1.1, "C6–H8": 1.1}, "bader_charge_e": -2.87, "bader_charges_e": {"C1": -0.53, "H2": 0.01, "H3": 0.01, "C4": 0.04, "H5": 0.06, "C6": -0.53, "H7": 0.01, "H8": 0.01, "N9": -1.95}, "work_function_eV": {"clean": 4.22, "with_it": 3.94}, "d_band_centre_of_the_bonded_atoms_when_clean_eV": -1.98, "largest_move_of_a_slab_atom_Å": 0.16, "wavenumbers_cm-1": "191i 126 173 240 261 399 412 443 548 569 666 699 862 867 946 976 1002 1161 1188 1353 1418 1422 2958 2961 3034 3038 3083", "structure_Å": "C1 0.00 0.00 2.20; H2 -0.99 0.06 2.66; H3 0.61 0.88 2.43; C4 0.68 -1.26 2.40; H5 0.14 -2.07 2.88; C6 2.10 -1.40 2.20; H7 2.54 -2.29 2.66; H8 2.68 -0.49 2.43; N9 -0.09 -2.42 0.64; Al(s) -0.23 0.05 0.14; Al(s) 2.24 -1.59 0.14; Ni(s) 0.28 -1.86 -1.39; Al(s) -1.83 -2.41 -0.02; Al(s) 0.58 -4.01 -0.02"}}, "run_times": ["a search for a fragment's poses with the learned potential PET-MAD (93 atoms): 581 s on 16 vCPUs (AMD EPYC).", "a search for a step's saddles with the learned potential PET-MAD (93 atoms): 1,341 s on 16 vCPUs (AMD EPYC).", "rev-vdW-DF2 search for a saddle and its ends in our DFT code, with the learned potential PET-MAD choosing the steps (93 atoms): 253 s on 16 vCPUs (AMD EPYC).", "rev-vdW-DF2 relaxation of a slab in our DFT code (84 atoms): 53 s on 16 vCPUs (Intel Xeon).", "rev-vdW-DF2 single point on a slab in our DFT code, with a search for lower electronic states, 3 runs (84 to 93 atoms): 25 to 901 s each on 16 vCPUs (AMD EPYC, Intel Xeon).", "r²SCAN+rVV10 single point on a slab in our DFT code, with a search for lower electronic states, 2 runs (84 to 93 atoms): 214 to 242 s each on 16 vCPUs (Intel Xeon).", "optB88-vdW single point on a slab in our DFT code, with a search for lower electronic states, 2 runs (84 to 93 atoms): 37 to 155 s each on 16 vCPUs (AMD EPYC, Intel Xeon).", "RPBE single point on a slab in our DFT code, with a search for lower electronic states, 2 runs (84 to 93 atoms): 58 to 104 s each on 16 vCPUs (Intel Xeon).", "searches for saddles and their ends with a learned potential, and not DFT (93 atoms): 25 s on one shared H100.", "rev-vdW-DF2 force constants of an adsorbate by finite differences in our DFT code, 2 runs (93 atoms): 349 to 1,193 s each on 16 vCPUs (AMD EPYC, Intel Xeon)."]}